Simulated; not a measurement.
{"formula": "C7H5O2Cl", "space_group": "P-1", "property": "band gap", "method": {"name": "HSE06, without phonons or spin–orbit coupling, but for the values that name the coupling", "program": "dft", "known_error": "In our tests on crystals of molecules or rare-gas atoms, HSE06's gap was 2 to 4.6 eV narrower than our G₀W₀'s and 3.8 narrower than one measured band gap, though 0.3 above one edge of absorption."}, "notes": ["Coordinates of k are in the reciprocal axes of the conventional cell."], "values": {"band_gap_eV": 4.2, "gap_type": "direct", "valence_top_at": "zone-boundary point k = (0, 0.5, 0)", "conduction_bottom_at": "zone-boundary point k = (0, 0.5, 0)", "least_direct_gap_eV": 4.2, "band_gap_with_spin_orbit_eV": 4.2}, "structure": {"cell": {"a": 3.7, "b": 5.996, "c": 14.122, "alpha": 91.7, "beta": 94.12, "gamma": 93.64}, "sites": [["C", "2i", 0.1022, 0.1782, 0.2427], ["C", "2i", 0.1671, 0.0363, 0.1675], ["C", "2i", 0.1901, 0.1129, 0.3345], ["C", "2i", 0.3204, 0.8331, 0.1842], ["C", "2i", 0.3399, 0.9102, 0.3531], ["C", "2i", 0.3982, 0.6846, 0.1044], ["C", "2i", 0.4065, 0.7709, 0.2772], ["H", "2i", 0.0189, 0.6648, 0.77], ["H", "2i", 0.1006, 0.0836, 0.0953], ["H", "2i", 0.3465, 0.6387, 0.9687], ["H", "2i", 0.4047, 0.8635, 0.4254], ["H", "2i", 0.4726, 0.3865, 0.7101], ["O", "2i", 0.2756, 0.7462, 0.0202], ["O", "2i", 0.432, 0.4847, 0.8836], ["Cl", "2i", 0.1067, 0.2892, 0.4291]], "relaxed_in": "r²SCAN+rVV10", "starting_structure": "a measured one from the Crystallography Open Database"}, "ground_state": {"method": "r²SCAN+rVV10", "program": "dft", "energy_above_hull_meV_per_atom": 208, "band_gap_eV": 3.46, "magnetic_order": "none"}, "notes_on_the_results": {"notes": ["The valence bands are as high at the zone-boundary point k = (0, 0.5, −0.5), to within 0.01 eV.", "Spin–orbit coupling doesn't change the gap in r²SCAN on this structure, and so is taken not to change HSE06's.", "The remaining notes are on the crystal's structure and ground state.", "Its volume ends 6% smaller than in the measured structure from which it began. The calculation leaves out thermal and zero-point expansion."]}, "run_times": {"this_property": ["HSE06 single point with band energies (30 atoms, 18 k-points, bands at 8 k-points): 36 s on 16 vCPUs (Intel Xeon).", "r²SCAN single point (30 atoms, 30 k-points): 14 s on 4 vCPUs (Intel Xeon).", "r²SCAN single point (30 atoms, 128 k-points): 7 s on 16 vCPUs (AMD EPYC).", "r²SCAN single point with band energies, 2 runs (30 atoms, 30 k-points): 13 s (bands at 46 k-points) and 22 s (bands at 121 k-points) on 16 vCPUs (Intel Xeon).", "r²SCAN+SOC single point with band energies (30 atoms, 30 k-points, with a search for the band edges over many further k-points): 33 s on 16 vCPUs (Intel Xeon).", "Together these used 31 vCPU-minutes.", "Of these, the runs added for a study of the band edges with spin–orbit coupling (methods run: r²SCAN, r²SCAN+SOC) used 21 vCPU-minutes.", "A calculation may also rest on runs that weren't added for it."]}}